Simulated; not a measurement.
{"formula": "Ba3FeNb2O9", "space_group": "C2/m", "property": "magnetic ordering temperature, exchange couplings and magnons", "method": {"name": "r²SCAN+U (U = 2.5 eV on Fe) fit to collinear orders' energies, with a classical Monte Carlo", "program": "The DFT code and UppASD 6.0.2", "known_error": "On oxides and fluorides with a U it was mostly too low, and came within a quarter of the measured ordering temperature for 7 of 9 in our first test but only 1 of 11 in a second, where it gave 0.1 to 2 times the measured one, and it was far too high for a ferromagnetic iodide."}, "notes": ["The couplings are from the energies of collinear orders, with the relaxed crystal held. 17 runs were made, in cells of up to 60 atoms. The k-meshes have 12 to 24 points.", "The Curie–Weiss temperature is much rougher than an ordering temperature, and can have the wrong sign where couplings compete.", "With the same couplings, quantum spins S would have mean-field and Curie–Weiss temperatures (S + 1)/S times as large as these classical ones.", "With a U the couplings and magnons may still be too strong. Classical spins order too low, which can hide that in the temperature.", "The remaining notes are on the crystal's structure and ground state.", "In our tests on oxides, the gap in r²SCAN with a U missed measured ones by 0.5 eV on average, and was about as often too wide as too narrow.", "r²SCAN+U can choose the wrong magnetic order, or give one to a crystal that really has none.", "With a U, an order of the d orbitals can distort a crystal far more than it really does."], "caution": "Some of these results are doubtful; see the notes after them.", "values": {"neel_temperature_K": null}, "structure": {"cell": {"a": 10.094, "b": 5.762, "c": 7.151, "beta": 90.28}, "sites": [["Ba", "2a", 0, 0, 0], ["Ba", "4i", 0.3346, 0, 0.6649], ["Fe", "2c", 0, 0, 0.5], ["Nb", "4i", 0.3333, 0, 0.176], ["O", "2b", 0, 0.5, 0], ["O", "4e", 0.25, 0.25, 0], ["O", "4i", 0.1746, 0, 0.3222], ["O", "8j", 0.0858, 0.2569, 0.6774]], "relaxed_in": "r²SCAN+U (U = 2.5 eV on Fe)", "starting_structure": "a calculated one, made by putting other elements into a structure from the Materials Project or the Crystallography Open Database and relaxing it with the learned potential PET-OMat"}, "ground_state": {"method": "r²SCAN+U", "program": "dft", "energy_above_hull_meV_per_atom": 0, "magnetic_order": "antiferromagnetic"}, "notes_on_the_results": {"notes": ["The fit is too poor for any of the figures below to be given as a value. Such a misfit comes from couplings of more than two spins, from orbitals that are filled differently in different orders, or from longer couplings than could be fitted.", "They are fitted to E = −Σ J e·e over pairs of unit vectors, so a positive J favours parallel spins. There are 7 couplings, out to 9.2 Å, which take in those of longer bonds. Of the couplings, 4 are too small to tell from none, and taken as none. The fit misses the energies by 0.19 meV per spin, where those energies span 2.4 meV per spin. The spins are Fe 4.0 μB, by the orders' net moments.", "The chief couplings in meV, each with the first atom's number of such neighbours and how their spins lie: Fe–Fe −0.86 (2 at 5.76 Å, opposed), −0.16 (2 at 5.81 Å, opposed), −0.15 (2 at 9.20 Å, opposed).", "All of one atom's couplings add up to: Fe +2.36 meV. In such a sum each counts as positive where it favours this order. In the model, parallel spins lie 2.4 meV per spin above this order, with the structure held.", "In the model this order is stable against every small turn, so no spiral, canting or other order lies lower.", "In a classical Monte Carlo (UppASD) it orders at 5.4 K, against 9.1 K in mean field. The Curie–Weiss temperature is −9.1 K.", "Magnons, by UppASD's linear spin-wave theory without anisotropy: their band is 1.2 meV wide, and long waves travel at 0.94 km/s in the fastest direction and 0.25 in the slowest.", "The remaining notes are on the crystal's structure and ground state.", "The crystal's structure is within 0.1 Å of space group P-3m1.", "The crystal's relaxation began in space group P-3m1 with 15 atoms in the primitive cell, and didn't keep that symmetry.", "The lowest calculated mixture of competing phases rests on the fitted energy of Fe, with which that metal's compounds are usually off by 0.1 eV for each of its atoms, and seldom by over 0.3. Alloys and other metal-rich compounds of Fe are left out in r²SCAN+U, and one of them might lower the mixture."]}, "run_times": {"this_property": ["r²SCAN+U single point, 17 runs (spin-polarised): from 20 s to 69 s (both of those: 60 atoms, 12 k-points) on 16 vCPUs (AMD EPYC), summing to 13 min.", "UppASD, classical Heisenberg Monte Carlo temperature scan with the model's ground state and spin waves (2 spins and 6 couplings per cell, supercells of some thousands of spins): 16 s on 16 vCPUs (Intel Xeon).", "Together these used 3.5 vCPU-hours."]}}